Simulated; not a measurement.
{"formula": "LaGeO3Cl", "space_group": "C2/m", "property": "refractive index and optical absorption", "method": {"name": "r²SCAN by independent particles, moved to HSE06's gap, without excitons, local fields, phonons or spin–orbit coupling", "program": "dft", "known_error": "In our tests on 54 crystals with direct gaps over 1.2 eV, it missed the refractive index measured below the gap by 3% on average, while Abbe numbers were about a quarter too high, and absorption near the edge was often only half the measured."}, "notes": ["r²SCAN misplaces the f levels of La, so the transitions from or to them are unreliable.", "The remaining notes are on the crystal's structure and ground state.", "The gap in r²SCAN is typically 20 to 30% too narrow, by our tests."], "values": {"refractive_index_at_long_wavelengths": 1.87, "electronic_permittivity": 3.51, "refractive_index_at_589_nm": 1.9, "refractive_index_at_589_nm_by_polarisation": {"nearly perpendicular to the bc plane": 1.88, "at 4° from c": 1.9, "along b": 1.92}, "birefringence_at_long_wavelengths": 0.038, "birefringence_at_589_nm": 0.041, "abbe_number": 46, "onset_of_direct_absorption_at_1_per_μm_eV": 6.07, "onset_above_band_gap_eV": 0.29, "onset_of_direct_absorption_at_10_per_μm_eV": 6.39, "direct_absorption_at_589_nm_per_μm": 0, "efficiency_of_an_ideal_solar_cell_0.5_μm_thick_by_direct_absorption_percent": 0.0}, "structure": {"cell": {"a": 9.488, "b": 4.008, "c": 10.577, "beta": 105.13}, "sites": [["La", "4i", 0.2156, 0, 0.2131], ["Ge", "4i", 0.3725, 0, 0.5487], ["O", "4i", 0.1717, 0, 0.4531], ["O", "4i", 0.3466, 0, 0.7142], ["O", "4i", 0.4259, 0, 0.3895], ["Cl", "4i", 0.1143, 0, 0.9041]], "relaxed_in": "r²SCAN", "starting_structure": "a calculated one, made by putting other elements into a structure from the Materials Project or the Crystallography Open Database and relaxing it with the learned potential PET-OMat"}, "ground_state": {"method": "r²SCAN", "program": "dft", "energy_above_hull_meV_per_atom": 60, "magnetic_order": "none"}, "notes_on_the_results": {"notes": ["Every transition is moved up by 1.09 eV, which makes the least direct gap 6.05 eV, as in HSE06. The band gap in HSE06 is 5.78 eV, and without phonons nothing is absorbed between the two.", "The transition across r²SCAN's least direct gap, at Γ, is allowed: its Kane energy 2|p|²/m is 3.65 eV, as a mean over polarisations. That is summed over the 3 transitions within about 0.03 eV of the lowest.", "Some polarisation reaches 1 per μm at 6.06 eV, and at 6.14 eV all of them do, a spread of 0.08 eV. The first polarisation lies along b and the last at 40° from a, 90° apart.", "Up to 13 eV, the mean ε₂, smoothed by 0.1 eV, has peaks of 5.4 at 8.9 eV and 4.8 at 10.8 eV.", "The onsets share the error of HSE06's gap. In our tests on crystals other than halides to which it gave 4 to 6 eV, HSE06 missed 14 measured band gaps by 0.4 eV on average, nearly always too narrow, and 28 edges of absorption by as much, either way."]}, "run_times": {"this_property": ["HSE06 single point with band energies (12 atoms, 30 k-points, bands at 5 k-points): 8 s on 16 vCPUs (AMD EPYC).", "r²SCAN single point with independent-particle optics (12 atoms, 96 k-points, 48-point k-mesh for the optics, 115 bands, k·p interpolation between the k-points): 2.3 min on 4 vCPUs (Intel Xeon).", "r²SCAN single point with independent-particle optics (12 atoms, 96 k-points, 1 k-point for the optics, 49 empty bands): 15 s on 4 vCPUs (Intel Xeon).", "Together these used 12 vCPU-minutes."]}}